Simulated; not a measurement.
{"formula": "ZnCr2O4", "space_group": "Fd-3m", "property": "relaxed structure and ground state", "method": {"name": "optB88-vdW", "program": "VASP 6.6.1", "in_general": "The crystal is relaxed with density functional theory in VASP, a plane-wave PAW code, using optB88-vdW, a nonlocal van der Waals functional, with spin. DFT starts from a learned potential's guess (PET-MAD or PET-OMat) where that lies near the starting structure, and from the starting structure too where the guess goes far. A few collinear magnetic orders are tried wherever a moment survives, and the relaxation keeps the starting symmetry unless such an order lowers it. All this is at 0 K, for perfectly ordered crystals, without zero-point energy, spin–orbit coupling or a Hubbard U. VASP gives the energies, forces and stresses, and our own optimiser moves the atoms and the cell, with the stress corrected for the finite cutoff.", "caveats": ["This functional's exchange is a GGA's, which makes a magnetic insulator's gap far too narrow, or closes it. In our test rev-vdW-DF2 gave NiCl₂ 1.0 eV, where HSE06 gave 4.2."]}, "notes": ["This functional's exchange is a GGA's, which makes a magnetic insulator's gap far too narrow, or closes it. In our test rev-vdW-DF2 gave NiCl₂ 1.0 eV, where HSE06 gave 4.2."], "values": {"volume_Å3_per_atom": 10.41, "density_g_per_cm3": 5.32, "formation_energy_eV_per_atom": -2.122, "band_gap_eV": 1.69, "least_direct_gap_eV": 1.69, "magnetic_order": "antiferromagnetic", "net_spin_moment_μB_per_formula_unit": 0.0, "largest_atomic_spin_moment_μB": 2.34}, "structure": {"origin_choice": 2, "cell": {"a": 8.354}, "sites": [["Zn", "8a", 0.125, 0.125, 0.125], ["Cr", "16d", 0.5, 0.5, 0.5], ["O", "32e", 0.2613, 0.2613, 0.2613]], "relaxed_in": "optB88-vdW", "starting_structure": "a measured one from the Crystallography Open Database", "before_relaxation": {"space_group": "Fd-3m", "origin_choice": 2, "cell": {"a": 8.329}, "sites": [["Zn", "8a", 0.125, 0.125, 0.125], ["Cr", "16d", 0.5, 0.5, 0.5], ["O", "32e", 0.2666, 0.2666, 0.2666]]}}, "measured": ["Measured at 298 K: a = 8.329 Å (Levy, American Mineralogist, 2005; COD 9003703). The relaxed volume is 0.9% larger. In the measured cell, the relaxed fractional coordinates put every atom within 0.08 Å of its measured place."], "notes_on_the_results": {"notes": ["Relaxed ZnCr₂O₄: space group Fd-3m, 14 atoms in the primitive cell, 10.41 Å³ per atom, 5.32 g/cm³", "Neighbours: Zn has 4 O at 1.97 Å [ZnO₄ tetrahedron]. Cr has 6 O at 2.00 Å [CrO₆ octahedron, angles 84 to 96°]. O has 1 Zn at 1.97 Å and 3 Cr at 2.00 Å. The shortest Cr–Cr distance is 2.95 Å, Zn–Cr 3.46 Å and Zn–Zn 3.62 Å.", "Formation energy: −2.122 eV per atom, from hcp Zn (space group P6_3/mmc), antiferromagnetic bcc Cr (space group Im-3m) and O₂ molecules.", "Magnetism: antiferromagnetic, with no net moment. Spins are opposed in 2/3 of the Cr–Cr pairs at 2.95 Å. The spins form (210) layers 0.9 Å apart, two up and two down. The moments within atomic spheres, whose radii are about 0.4 of each atom's shortest bond and so grow with it, are Cr ±2.34 μB.", "This is the lowest state found from six collinear starts. On the structure relaxed from parallel spins, rougher runs with fewer k-points give the states these energies in meV per Cr, by the share of Cr–Cr pairs that are opposed: this order (2/3 at 2.96 Å and 1/3 at 5.13 Å), −58; 2/3 at 2.96 Å and 2/3 at 5.13 Å, −54; half at 2.96 Å and half at 5.13 Å, −42; 1/3 at 2.96 Å and 2/3 at 5.13 Å, −31; parallel, 0. With each relaxed and with the full k-points, this state lies 66 meV per Cr below parallel spins. The list leaves out the state without moments, which lies at +1256.", "This order strains the crystal by up to 0.5% and shifts atoms by up to 0.02 Å, which is averaged out in the structure above.", "Band gap (optB88-vdW): 1.69 eV, direct. That is in the zone of the magnetic cell, which is twice as large as the crystal's primitive cell and folds its bands."]}, "run_times": {"this_calculation": ["VASP, optB88-vdW single point, 7 runs (14 atoms): from 25 s (3×3×3 k-mesh, light settings) to 1.8 min (5×5×5 k-mesh, spin-polarised) on 16 vCPUs (AMD EPYC), summing to 6.0 min.", "VASP, optB88-vdW single point, 4 runs (28 atoms, spin-polarised): from 2.5 min (32 k-points, light settings) to 5.5 min (64 k-points) on 32 vCPUs (AMD EPYC), summing to 16 min.", "The learned potential PET-OMat, finite-difference Hessian to precondition DFT's relaxation, 3 runs: from 10 s (14 atoms) to 13 s (28 atoms) on 4 vCPUs (AMD EPYC), summing to 35 s.", "VASP, optB88-vdW relaxation (14 atoms, 3×3×3 k-mesh, spin-polarised, 4 steps): 2.6 min on 16 vCPUs (AMD EPYC).", "VASP, optB88-vdW relaxation, 2 runs (28 atoms, 3×3×3 k-mesh, spin-polarised, 4 steps): 7.6 to 9.1 min each on 32 vCPUs (AMD EPYC).", "VASP, optB88-vdW single point with band energies (28 atoms, 64 k-points, bands at 106 k-points, spin-polarised): 29 min on 32 vCPUs (AMD EPYC).", "Together these used 35 vCPU-hours."]}}